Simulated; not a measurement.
{"formula": "Nb4AuC2O", "space_group": "P-6m2", "property": "Mössbauer parameters", "of": {"nucleus": "197Au"}, "method": {"name": "r²SCAN", "program": "dft", "known_error": "Those of linear gold(I) were 11 to 38% too small, and those of square-planar gold(III) up to 1.9 mm/s off, most of all where the measured one is near zero."}, "notes": ["Spin–orbit coupling is left out, which can move the gradients at and beside Au. In our tests it moved some heavy elements' by next to nothing, and Bi's in Bi₂Se₃ by over half.", "The line was fitted to shifts from −1.47 to +2.45 mm/s, so one outside that range may be further off."], "structure": {"cell": {"a": 3.173, "c": 12.153}, "sites": [["Nb", "2g", 0, 0, 0.3747], ["Nb", "2h", "1/3", "2/3", 0.1861], ["Au", "1a", 0, 0, 0], ["C", "2i", "2/3", "1/3", 0.2788], ["O", "1d", "1/3", "2/3", 0.5]], "relaxed_in": "r²SCAN", "starting_structure": "a calculated one from the Open Quantum Materials Database"}, "values": {"sites": {"Au": {"isomer_shift_mm_per_s": null, "quadrupole_splitting_mm_per_s": -3.59, "Vzz_1e21_V_per_m2": -33.8, "asymmetry": 0, "Vzz_axis": "along c"}}}, "ground_state": {"method": "r²SCAN", "program": "dft", "energy_above_hull_meV_per_atom": 87, "magnetic_order": "none"}, "notes_on_the_results": {"notes": ["The parameters are for atoms at rest. Velocities are for the γ ray of 77.3 keV. The splitting has the sign of eQVzz, for the ground level's tabulated quadrupole moment Q of +547 mb (Stone, IAEA, INDC(NDS)-0833, 2021).", "At Au the isomer shift comes out as +4.47 mm/s.", "By Löwdin's projections in the DFT code, Au's d orbitals hold 9.57 electrons, and dxy + dx²−y² − (dxz + dyz)/2 − dz² is +0.10, with z along the axis of Vzz. These counts move charge from anions to cations, so they compare only between sites with like neighbours, and to about 0.03 electron. A positive imbalance makes Vzz more positive, but uneven p orbitals, which aren't counted, often outweigh it.", "The isomer shift is against a source in Pt, from the density at the nucleus by a straight line that is fitted to the measured shifts of 12 sites. It misses those by nearly a fifth of their range, so the shift isn't given as a value."]}, "run_times": {"this_property": ["r²SCAN single point with electric field gradients (8 atoms, 4,732 k-points): 95 s on 4 vCPUs (Intel Xeon).", "r²SCAN single point with electric field gradients on a coarser k-mesh as a check (8 atoms, 2,400 k-points): 37 s on 4 vCPUs (Intel Xeon).", "r²SCAN single point (8 atoms, 1,024 k-points): 19 s on 4 vCPUs (AMD EPYC).", "Together these used 10 vCPU-minutes."]}}